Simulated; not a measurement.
{"formula": "C4H4Br2O4", "space_group": "P2_1/c", "property": "spin–orbit splittings at the band edges", "method": {"name": "r²SCAN with spin–orbit coupling", "program": "dft", "known_error": "In our tests on 11 semiconductors with no atom heavier than tellurium, r²SCAN's split-off energies were typically 5% under the measured ones (in Carrier and Wei, arXiv:cond-mat/0403409), while its gaps are usually too narrow, and its spin splittings have had only one test against measurement (Sakano et al., arXiv:1205.3005)."}, "notes": ["The bands, and so the gap, were made self-consistent with spin–orbit coupling, with no atom moved.", "The crystal has an inversion, which with time reversal keeps every level twofold, so no band's spins are split.", "Coordinates of k are in the reciprocal axes of the conventional cell.", "The remaining notes are on the crystal's structure and ground state.", "In a crystal of molecules, the gap in r²SCAN+rVV10 was typically 35 to 45% narrower than by G₀W₀ in our tests."], "structure": {"cell": {"a": 12.589, "b": 5.967, "c": 10.054, "beta": 112.01}, "sites": [["C", "4e", 0.1407, 0.1344, 0.3138], ["C", "4e", 0.1473, 0.6308, 0.5792], ["C", "4e", 0.252, 0.0256, 0.323], ["C", "4e", 0.2543, 0.5108, 0.6755], ["H", "4e", 0.0429, 0.168, 0.4186], ["H", "4e", 0.0559, 0.6811, 0.3818], ["H", "4e", 0.2652, 0.1444, 0.1252], ["H", "4e", 0.2661, 0.6281, 0.8855], ["O", "4e", 0.0806, 0.2396, 0.2078], ["O", "4e", 0.0868, 0.734, 0.6287], ["O", "4e", 0.1182, 0.0997, 0.429], ["O", "4e", 0.129, 0.607, 0.4431], ["Br", "4e", 0.3747, 0.2298, 0.4343], ["Br", "4e", 0.3841, 0.701, 0.6858]], "relaxed_in": "r²SCAN+rVV10", "starting_structure": "a measured one from the Crystallography Open Database"}, "values": {"r²SCAN_gap_without_the_coupling_eV": 3.94, "r²SCAN_gap_with_the_coupling_eV": 3.91, "valence_top_at": "Γ", "conduction_bottom_at": "near k = (0.38, 0, −0.21)", "valence_spin_splitting_meV": 0, "valence_spin_splitting_coefficient_α_eV_Å": 0, "conduction_spin_splitting_meV": 0, "conduction_spin_splitting_coefficient_α_eV_Å": 0}, "ground_state": {"method": "r²SCAN+rVV10", "program": "dft", "energy_above_hull_meV_per_atom": 145, "magnetic_order": "none"}, "notes_on_the_results": {"notes": ["Without the coupling, neither edge is a threefold level that lies clear of the other bands, so no split-off energy is given.", "The remaining notes are on the crystal's structure and ground state.", "Its volume ends 6% smaller than in the measured structure from which it began. The calculation leaves out thermal and zero-point expansion.", "Another structure of this formula, a measured one (COD 2207889) in space group C2/c, lies 12 meV per atom below the crystal."]}, "run_times": {"this_property": ["r²SCAN single point, 2 runs (56 atoms): 9 s (12 k-points) and 25 s (60 k-points) on 16 vCPUs (Intel Xeon).", "r²SCAN single point with band energies, 2 runs (56 atoms, 12 k-points): 16 s (bands at 17 k-points) and 37 s (bands at 56 k-points) on 16 vCPUs (Intel Xeon).", "r²SCAN+SOC single point with band energies (56 atoms, 12 k-points, with a search for the band edges over many further k-points): 67 s on 16 vCPUs (Intel Xeon).", "Together these used 41 vCPU-minutes."]}}